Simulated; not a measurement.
{"title": "Hydrogen abstraction by a radical, on β-Si₃N₄(0001) with 6.0 NH₂ and 6.0 NH per nm²: first SiH(NMe₂)₃ binds at N–H and loses NMe₂ as HNMe₂; and in this step the radical H takes a hydrogen from the grafted group's NMe₂", "sort": "hydrogen abstraction by a radical", "process": "Steps of this sort occur in a plasma's half-cycle of atomic layer deposition. These molecules and this surface are one of many combinations that were calculated for comparison, and need not be a working process.", "equation": "N–SiH(NMe₂)₂* + H → N–SiH(NMe₂)(NMeCH₂)* + H₂", "notation": "A star marks what is bound to the surface. The atoms before a grafted atom count the surface's hydrogens that its ligands have taken, and it may be bonded to more. NMe₂ is dimethylamido.", "surface": "β-Si₃N₄(0001) with 6.0 NH₂ and 6.0 NH per nm², carrying the product of N–H* + SiH(NMe₂)₃ → N–SiH(NMe₂)₂* + HNMe₂. Its Si atom is bonded to one NH of the face's own", "molecules": ["SiH(NMe₂)₃, tris(dimethylamino)silane (3DMAS)", "H, hydrogen atom"], "series": [{"series": "on several surfaces: first SiH(NMe₂)₃ binds at X–H and loses NMe₂ as HNMe₂; and in this step the radical H takes a hydrogen from the grafted group's NMe₂", "what_changes": "the surface", "here": "β-Si₃N₄(0001) with 6.0 NH₂ and 6.0 NH per nm²"}, {"series": "on β-Si₃N₄(0001) with 6.0 NH₂ and 6.0 NH per nm²: first SiH(NMe₂)₃ binds at N–H and loses NMe₂ as HNMe₂; and in this step the radical R takes a hydrogen from the grafted group's NMe₂", "what_changes": "the radical R", "here": "H"}], "method": {"slab": "The slab was cut from the bulk crystal, with five atomic planes. Its lowest layers are held at the bulk's places, and their cut bonds are capped with H. Its top was annealed with the learned potential PET-MAD-S 1.6, and r²SCAN+rVV10 then chose among several forms. The cell has r²SCAN+rVV10's own lattice constants. The crystal's own narrow channels run straight through the slab, to its held back. For this record DFT relaxed all but the 60 held atoms of the slab's 178 (Si₄₆C₄H₅₇N₇₁), in a periodic cell of 13.16 by 13.16 Å at 120° (1.50 nm²) that is 27.5 Å high.", "dft": "Plane-wave PAW DFT in our DFT code, with a cutoff of 510 eV (around which the plane waves fade out), the Γ point alone, Gaussian smearing of 0.01 eV and a dipole correction. Each gas is one molecule in a box, at the same cutoff. Structures were converged on r²SCAN+rVV10's own forces, to 0.03 eV/Å unless a doubt says otherwise, by our optimiser, in which a learned potential only chooses the next point. Each energy is then a single point with a search for lower electronic states, magnetic ones included. The values in HSE06-D3(BJ), rev-vdW-DF2, RPBE and ωB97M-V are such single points on r²SCAN+rVV10's structures, and not those methods' own minima or saddles. RPBE has no dispersion term, so can put a state that dispersion binds, as it does a large adsorbed molecule, far too high.", "search": "The radical was set down by rule at the 2 most open sites, and the path was sought in DFT from there, with no wider search. Each saddle has a negative curvature in DFT, and was followed down on both sides. Another path, or another reaction altogether, may exist.", "clusters": "A value “on a cluster” is the slab's in ωB97M-V, plus the named method's less ωB97M-V's on CH6N, which is cut from each structure around the reacting atoms, with H on its 2 cut bonds. A gas is its own cluster. Those runs are our DFT code's, all-electron and scalar-relativistic, with the functionals in x2c-TZVPPall with added diffuse functions, and with no counterpoise correction. CCSD(T) is on restricted Hartree–Fock orbitals, with a frozen core and frozen natural orbitals, in x2c-TZVPPall, and MP2 adds the step to x2c-QZVPPall with diffuse functions, without extrapolating. Whatever the cluster leaves out, such as most of a molecule's binding by dispersion, stays the hybrid's. As a test of the cut, the change from r²SCAN+rVV10 to ωB97M-V in the reaction energy differs by 0.01 eV between cluster and slab, or 2% of that value.", "zero_point_terms": "They are harmonic, from the vibrations of 6 atoms at and around the reacting bonds, with all the others held. Each is for r²SCAN+rVV10's own states, and needn't suit a method whose value is between others.", "warnings": "The optimiser's points go through the program's interface for dynamics, which can warn of a trajectory's energy whenever the search jumps to an unrelated structure. A real change of electronic state at a given structure shows against its single point, and is then listed as a doubt."}, "known_errors": ["This sort of step hasn't been checked against measurements. Where 17 of our saddles' energies from the gas were set against experiments, mostly for small molecules on silicon and metals, r²SCAN+rVV10 was off by 0.38 eV on average (70% of their mean size), and too low in 16. On the same structures the error was 0.30 eV (55%) in rev-vdW-DF2, 0.28 eV (51%) in RPBE.", "On our structures, mostly of non-metals, VASP's single points repeated 133 of r²SCAN+rVV10's barriers to 0.008 eV on average (1% of their mean size), and 159 reaction energies to 0.012 eV (1%). A finer k-mesh moved such values by under 0.01 eV on average (under 1%), and by 0.17 eV at most.", "Energies are electronic ones, extrapolated to no smearing, with no zero-point, thermal or entropy terms and no spin–orbit coupling. They hold for this slab and coverage, and the slab's size wasn't varied for this case."], "reacting_bonds": {"site_and_mechanism": "from a CH₃ bonded to one N", "bonds_to_form": ["H179–H169"], "bonds_to_break": ["C163–H169"]}, "outcome": "One saddle was found on the path. The path's largest rise is from the path's end to the products apart.", "values": [{"quantity": "barrier", "definition": "The energy of the saddle less that of the path's start. That minimum lies above the reactants apart in CCSD(T) on a cluster, HSE06-D3(BJ) and ωB97M-V, so there the rise from the gas is larger.", "eV": {"r²SCAN+rVV10": 0.0, "CCSD(T) on a cluster": 0.08, "HSE06-D3(BJ)": 0.01, "rev-vdW-DF2": -0.02, "RPBE": -0.02, "ωB97M-V": 0.05}, "agreement": "The slab's 4 methods with dispersion lie on both sides of zero, and span 0.07 eV.", "zero_point_term_to_add_eV": {"r²SCAN+rVV10": -0.06}}, {"quantity": "saddle's energy from the gas", "definition": "The energy of the saddle less that of the reactants apart. It's negative where the saddle lies below the gas's level.", "eV": {"r²SCAN+rVV10": -0.11, "CCSD(T) on a cluster": 0.24, "HSE06-D3(BJ)": 0.06, "rev-vdW-DF2": -0.19, "RPBE": -0.02, "ωB97M-V": 0.21}, "agreement": "The slab's 4 methods with dispersion disagree on the sign, and span 0.40 eV, or 364% of r²SCAN+rVV10's value. CCSD(T) on a cluster has the opposite sign to r²SCAN+rVV10.", "zero_point_term_to_add_eV": {"r²SCAN+rVV10": -0.05}}, {"quantity": "reverse barrier", "definition": "The energy of the saddle less that of the path's end.", "eV": {"r²SCAN+rVV10": 0.54, "CCSD(T) on a cluster": 0.75, "HSE06-D3(BJ)": 0.55, "rev-vdW-DF2": 0.53, "RPBE": 0.61, "ωB97M-V": 0.72}, "agreement": "The slab's 4 methods with dispersion span 0.19 eV, or 35% of r²SCAN+rVV10's value.", "zero_point_term_to_add_eV": {"r²SCAN+rVV10": -0.02}}, {"quantity": "largest rise", "definition": "Each method's own largest rise from one state to a later one, between the reactants and the products, among the states that it calculated. In r²SCAN+rVV10 it's from the path's end to the products apart.", "eV": {"r²SCAN+rVV10": 0.03, "CCSD(T) on a cluster": 0.24, "HSE06-D3(BJ)": 0.06, "rev-vdW-DF2": 0.04, "RPBE": 0.01, "ωB97M-V": 0.21}, "agreement": "The slab's 4 methods with dispersion span 0.18 eV.", "zero_point_term_to_add_eV": {"r²SCAN+rVV10": -0.07}}, {"quantity": "adsorption energy", "definition": "The energy of the path's start less that of the reactants apart. It's negative where the gas binds, before it reacts. That state is only where the aimed path led, and no other place was searched.", "eV": {"r²SCAN+rVV10": -0.11, "CCSD(T) on a cluster": 0.16, "HSE06-D3(BJ)": 0.05, "rev-vdW-DF2": -0.17, "RPBE": 0.01, "ωB97M-V": 0.17}, "agreement": "The slab's 4 methods with dispersion disagree on the sign, and span 0.34 eV, or 309% of r²SCAN+rVV10's value. CCSD(T) on a cluster has the opposite sign to r²SCAN+rVV10.", "zero_point_term_to_add_eV": {"r²SCAN+rVV10": 0.01}}, {"quantity": "reaction energy", "definition": "The energy of the products apart less that of the reactants apart. It's negative where the step releases energy. The surface after was relaxed from this path's end, and may not be in its lowest form.", "eV": {"r²SCAN+rVV10": -0.61, "CCSD(T) on a cluster": -0.48, "HSE06-D3(BJ)": -0.43, "rev-vdW-DF2": -0.69, "RPBE": -0.63, "ωB97M-V": -0.47}, "agreement": "The slab's 4 methods with dispersion agree on the sign, and span 0.26 eV, or 43% of r²SCAN+rVV10's value. RPBE, without dispersion, has the same sign as r²SCAN+rVV10.", "zero_point_term_to_add_eV": {"r²SCAN+rVV10": -0.1}}, {"quantity": "reaction energy before anything leaves", "definition": "The energy of the path's end less that of the reactants apart.", "eV": {"r²SCAN+rVV10": -0.65, "CCSD(T) on a cluster": -0.51, "HSE06-D3(BJ)": -0.49, "rev-vdW-DF2": -0.72, "RPBE": -0.62, "ωB97M-V": -0.51}, "agreement": "The slab's 4 methods with dispersion agree on the sign, and span 0.23 eV, or 35% of r²SCAN+rVV10's value. RPBE, without dispersion, has the same sign as r²SCAN+rVV10.", "zero_point_term_to_add_eV": {"r²SCAN+rVV10": -0.03}}, {"quantity": "desorption energy of what leaves", "definition": "The energy of the products apart less that of the path's end. It includes the surface's relaxation afterwards, and no barrier to it was searched for.", "eV": {"r²SCAN+rVV10": 0.03, "CCSD(T) on a cluster": 0.03, "HSE06-D3(BJ)": 0.05, "rev-vdW-DF2": 0.04, "RPBE": -0.01, "ωB97M-V": 0.04}, "agreement": "The slab's 4 methods with dispersion agree on the sign, and span 0.02 eV.", "zero_point_term_to_add_eV": {"r²SCAN+rVV10": -0.07}}], "rate_constants": {"about": "log₁₀ of rates in s⁻¹ over one saddle at one site, by harmonic transition-state theory. Each takes its method's energies, and r²SCAN+rVV10's quantum vibrations of the atoms that the zero-point terms cover, with those under 50 cm⁻¹ raised to that. The spread is that of the methods with dispersion. It isn't the whole error, since tunnelling, other paths, anharmonic motion and the other atoms' entropy are left out. None is given where a barrier is too low for the theory, or from a molecule that the method binds by under 3kT. They haven't been checked against measurements, and aren't rates of growth or etching.", "tables": [{"of": "From the gas over the saddle. It's for a free site and an ideal gas at 1 Torr, and holds while adsorbed molecules mostly desorb again. None is given where they would mostly fill the site.", "rates": [{"celsius": 100, "log10_per_second": {"r²SCAN+rVV10": null, "CCSD(T) on a cluster": 2.9, "HSE06-D3(BJ)": 5.4, "rev-vdW-DF2": null, "RPBE": null, "ωB97M-V": 3.3}}, {"celsius": 200, "log10_per_second": {"r²SCAN+rVV10": null, "CCSD(T) on a cluster": 3.4, "HSE06-D3(BJ)": 5.4, "rev-vdW-DF2": null, "RPBE": null, "ωB97M-V": 3.7}}, {"celsius": 300, "log10_per_second": {"r²SCAN+rVV10": null, "CCSD(T) on a cluster": 3.8, "HSE06-D3(BJ)": 5.4, "rev-vdW-DF2": null, "RPBE": null, "ωB97M-V": 4.0}}, {"celsius": 400, "log10_per_second": {"r²SCAN+rVV10": null, "CCSD(T) on a cluster": 4.0, "HSE06-D3(BJ)": 5.4, "rev-vdW-DF2": null, "RPBE": null, "ωB97M-V": 4.2}}]}]}, "notes": ["A separate search over sites and conformers found no product of this equation alone that lies more than 0.05 eV below this path's."], "states": {"about": "All of these are r²SCAN+rVV10's, unless a key names another method. An atom's number is its place in the cell, and a bonded neighbour is any atom within about 1.3 times the sum of the covalent radii, which at a saddle can be a mere contact. Energies count from the surface before the step, with any arriving gas far away. An imaginary wavenumber is from DFT's curvature along a direction that the optimiser's model gave, so its size is a lower limit. Stiff vibrations are the harmonic ones above 1300 cm⁻¹, of the atoms around the reacting bonds alone. Atoms' moments are Hirshfeld's. A slab's gap and edges are those of the whole thin slab at its k-points, surface states and underside included, so they aren't the material's own. Where a molecule has no bound empty level, its LUMO is a state of its box. The dipole is the whole cell's, and is positive where its positive end is on top.", "in_order": [{"state": "the surface before the step", "is": "a minimum", "lengths_Å": {"C163–H169": 1.1}, "stiff_vibrations_per_cm": [1452, 1474, 1512, 2940, 2983, 3098], "bonded_neighbours_Å": {"C163": "H168 1.09, H167 1.10, H169 1.10, N162 1.45", "H169": "C163 1.10"}, "bader_charges_e": {"C163": 0.41, "H169": -0.03}, "gap_eV": {"r²SCAN+rVV10": 3.73, "HSE06-D3(BJ)": 4.22}, "band_edges_from_the_vacuum_eV": {"r²SCAN+rVV10": {"highest_filled": -4.39, "lowest_empty": -0.66}, "HSE06-D3(BJ)": {"highest_filled": -4.98, "lowest_empty": -0.77}}, "dipole_e_Å": 0.64}, {"state": "the arriving gas", "is": "an atom of H", "bonded_neighbours_Å": {"H179": "none"}, "bader_charges_e": {"H179": 0.0}, "moments_muB": {"molecule": 1.0, "H179": 1.0}}, {"state": "the path's start", "is": "a minimum", "energy_eV": -0.11, "lengths_Å": {"H179–H169": 1.37, "C163–H169": 1.15}, "stiff_vibrations_per_cm": [1410, 1448, 1464, 2172, 2990, 3107], "bonded_neighbours_Å": {"C163": "H168 1.09, H167 1.10, H169 1.15, N162 1.43", "H169": "C163 1.15", "H179": "none"}, "bader_charges_e": {"C163": 0.39, "H169": 0.03, "H179": -0.1}, "moments_muB": {"cell": 1.0, "H179": 0.67, "C163": 0.13}, "gap_eV": {"r²SCAN+rVV10": 1.96, "HSE06-D3(BJ)": 2.74}, "dipole_e_Å": 0.38}, {"state": "the saddle", "is": "a saddle", "energy_eV": -0.11, "lengths_Å": {"H179–H169": 1.17, "C163–H169": 1.21}, "angles_deg": {"C163–H169–H179": 176}, "imaginary_wavenumber_per_cm": 437, "stiff_vibrations_per_cm": [1372, 1398, 1449, 1508, 3002, 3117], "bonded_neighbours_Å": {"C163": "H168 1.09, H167 1.10, H169 1.21, N162 1.42", "H169": "C163 1.21", "H179": "none"}, "bader_charges_e": {"C163": 0.38, "H169": 0.07, "H179": -0.14}, "moments_muB": {"cell": 1.0, "H179": 0.55, "C163": 0.2}, "gap_eV": {"r²SCAN+rVV10": 2.1, "HSE06-D3(BJ)": 2.87}, "dipole_e_Å": 0.31}, {"state": "the path's end", "is": "a minimum", "energy_eV": -0.65, "lengths_Å": {"H179–H169": 0.75, "C163–H169": 2.78}, "stiff_vibrations_per_cm": [1303, 1477, 3140, 3261, 4326], "bonded_neighbours_Å": {"C163": "H168 1.08, H167 1.08, N162 1.38", "H169": "H179 0.75", "H179": "H169 0.75"}, "bader_charges_e": {"C163": 0.35, "H169": 0.01, "H179": -0.03}, "moments_muB": {"cell": 1.0, "C163": 0.56, "N162": 0.2}, "gap_eV": {"r²SCAN+rVV10": 2.16, "HSE06-D3(BJ)": 2.82}, "dipole_e_Å": 0.49}, {"state": "the surface after the step", "is": "a minimum", "stiff_vibrations_per_cm": [1304, 1479, 3142, 3261], "bonded_neighbours_Å": {"C163": "H168 1.08, H167 1.08, N162 1.38"}, "bader_charges_e": {"C163": 0.34}, "moments_muB": {"cell": 1.0, "C163": 0.58, "N162": 0.2}, "gap_eV": {"r²SCAN+rVV10": 2.19, "HSE06-D3(BJ)": 2.76}, "band_edges_from_the_vacuum_eV": {"r²SCAN+rVV10": {"highest_filled": -3.12, "lowest_empty": -0.94}, "HSE06-D3(BJ)": {"highest_filled": -3.63, "lowest_empty": -0.87}}, "dipole_e_Å": 0.51}, {"state": "the leaving gas", "is": "a molecule of H₂", "lengths_Å": {"H179–H169": 0.74}, "stiff_vibrations_per_cm": [4431], "bonded_neighbours_Å": {"H169": "H179 0.74", "H179": "H169 0.74"}, "bader_charges_e": {"H169": 0.0, "H179": 0.0}, "homo_lumo_gap_eV": {"r²SCAN+rVV10": 10.91, "HSE06-D3(BJ)": 11.48}}]}, "structures": {"about": "Positions in Å of the reacting groups and the atoms that hold them, with the vacuum along +z. The slab is periodic in its plane, so two bonded atoms may be printed a cell apart. The minima and saddles are r²SCAN+rVV10's.", "the path's start": "N162 0.21 9.09 16.74; C163 -0.62 10.11 17.28; H167 -1.68 9.97 17.01; H168 -0.30 11.10 16.98; H169 -0.60 10.09 18.44; H179 -0.52 9.98 19.80", "the saddle": "N162 0.21 9.08 16.74; C163 -0.64 10.10 17.24; H167 -1.70 9.90 17.05; H168 -0.37 11.09 16.87; H169 -0.56 10.16 18.45; H179 -0.45 10.15 19.61", "the path's end": "N162 0.26 9.05 16.81; C163 -0.64 10.05 17.15; H167 -1.65 9.77 17.41; H168 -0.42 11.06 16.84; H169 -0.09 10.25 19.87; H179 0.11 10.24 20.59"}, "run_times": ["search for the lowest product with the learned potential PET-MAD and D3(BJ), 2 runs (179 to 188 atoms): 467 to 751 s each on 16 vCPUs (AMD EPYC, Intel Xeon).", "first guesses at the step's saddles with the learned potential PET-MAD and D3(BJ) (188 atoms): 874 s on 16 vCPUs (AMD EPYC).", "relaxations with a learned potential, and not DFT (178 atoms): 65 s on one shared H100.", "checks of the proposed structures with the learned potential PET-MAD and D3(BJ) (188 atoms): 111 s on 8 vCPUs (AMD EPYC).", "r²SCAN+rVV10 relaxation in our DFT code, with the learned potential PET-MAD choosing the steps, 11 runs (159 to 178 atoms): 33 to 523 s each on 16 vCPUs (AMD EPYC, Intel Xeon).", "r²SCAN+rVV10 single point in our DFT code, with a search for lower electronic states, 14 runs (159 to 179 atoms): 46 to 280 s each on 16 vCPUs (AMD EPYC, Intel Xeon).", "r²SCAN+rVV10 relaxation of a molecule in our DFT code, with the learned potential PET-MAD choosing the steps, 3 runs (1 to 29 atoms): 13 to 38 s each on 8 vCPUs (AMD EPYC).", "r²SCAN+rVV10 single point of a molecule in our DFT code, with a search for lower electronic states, 3 runs (1 to 29 atoms): 27 to 42 s each on 8 vCPUs (AMD EPYC, Intel Xeon).", "r²SCAN+rVV10 search for saddles and their ends in our DFT code, with the learned potential PET-MAD choosing the steps (179 atoms): 1,905 s on 16 vCPUs (Intel Xeon 6975P-C).", "rev-vdW-DF2 single point of a molecule in our DFT code, with a search for lower electronic states, 2 runs (1 to 2 atoms): 10 to 17 s each on 8 vCPUs (AMD EPYC, Intel Xeon).", "RPBE single point of a molecule in our DFT code, with a search for lower electronic states, 2 runs (1 to 2 atoms): 5 to 7 s each on 8 vCPUs (AMD EPYC).", "HSE06-D3(BJ) single point of a molecule in our DFT code, with a search for lower electronic states, 2 runs (1 to 2 atoms): 8 to 9 s each on 8 vCPUs (AMD EPYC).", "ωB97M-V single point of a molecule in our DFT code, with a search for lower electronic states, 2 runs (1 to 2 atoms): 18 to 53 s each on 8 vCPUs (AMD EPYC).", "rev-vdW-DF2 single point in our DFT code, with a search for lower electronic states (178 atoms): 61 s on 16 vCPUs (AMD EPYC).", "RPBE single point in our DFT code, with a search for lower electronic states (178 atoms): 46 s on 16 vCPUs (AMD EPYC).", "HSE06-D3(BJ) single point in our DFT code, with a search for lower electronic states (178 atoms): 21 s on one H200.", "ωB97M-V single point in our DFT code, with a search for lower electronic states (178 atoms): 32 s on one H200.", "rev-vdW-DF2 single points on 4 structures in our DFT code, with a search for lower electronic states (179 atoms): 877 s on 16 vCPUs (AMD EPYC).", "RPBE single points on 4 structures in our DFT code, with a search for lower electronic states (179 atoms): 2,101 s on 16 vCPUs (Intel Xeon).", "HSE06-D3(BJ) single points on 4 structures in our DFT code, with a search for lower electronic states (179 atoms): 938 s on 16 vCPUs (Intel Xeon).", "ωB97M-V single points on 4 structures in our DFT code, with a search for lower electronic states (179 atoms): 3,742 s on 16 vCPUs (AMD EPYC).", "r²SCAN+rVV10 force constants by finite differences in our DFT code, 5 runs (177 to 179 atoms): 449 to 939 s each on 16 vCPUs (AMD EPYC, Intel Xeon, Intel Xeon 6975P-C).", "r²SCAN+rVV10 force constants by finite differences in our DFT code, 2 runs (1 to 2 atoms): 24 to 38 s each on 8 vCPUs (AMD EPYC).", "single points of a molecule or a capped cluster in HSE06-D3(BJ), ωB97M-V, r²SCAN+rVV10, in a triple-zeta basis, in our DFT code, 7 runs (1 to 8 atoms): 3 to 16 s each on 8 vCPUs (AMD EPYC, Intel Xeon).", "CCSD(T) of a molecule or a capped cluster in a triple-zeta basis, with MP2 in a quadruple-zeta one, in our DFT code, 7 runs (1 to 8 atoms): 2 to 31 s each on 8 vCPUs (AMD EPYC, Intel Xeon)."]}